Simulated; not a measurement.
{"formula": "Cs3K3CaI8", "space_group": "R-3m", "property": "Bader charges", "method": {"name": "r²SCAN+rVV10, with Bader's analysis of the density", "program": "our DFT code", "known_error": "In our tests on over 100 crystals, our DFT code's and VASP's mean charges of an element differed by 0.01 e in the median, and by about 0.3 e at most, in perchlorates, where our DFT code's match a calculation with all the electrons."}, "notes": ["A Bader charge is not an oxidation state: in a salt it's usually smaller, and in an alloy it also counts how the atoms share the space.", "Our own script averages the atoms' charges, and gives any maximum of the density on a bond between two like atoms of a non-metal or metalloid to those atoms.", "The values leave out spin–orbit coupling.", "The remaining notes are on the crystal's structure and ground state.", "The gap of a halide in r²SCAN+rVV10 is typically 25 to 35% too narrow, by our tests.", "With spin–orbit coupling a gap in r²SCAN+rVV10 is usually too narrow, so it needn't be nearer the real one than the gap without."], "values": {"mean_charges_e": {"Cs": 0.82, "K": 0.83, "Ca": 1.54, "I": -0.81}, "mean_basin_volumes_Å3": {"Cs": 40.9, "K": 23.3, "Ca": 15.0, "I": 59.5}}, "structure": {"cell": {"a": 10.008, "c": 26.441}, "sites": [["Cs", "9d", 0.5, 0, 0.5], ["K", "9e", 0.5, 0, 0], ["Ca", "3a", 0, 0, 0], ["I", "6c", 0, 0, 0.2591], ["I", "18h", 0.1509, 0.8491, 0.0677]], "relaxed_in": "r²SCAN+rVV10", "starting_structure": "a calculated one from the Alexandria database"}, "ground_state": {"method": "r²SCAN+rVV10", "program": "our DFT code", "energy_above_hull_meV_per_atom": 38, "magnetic_order": "none"}, "notes_on_the_results": {"notes": ["The basins leave out 11% of the cell, where the density is under 0.001 electrons per bohr³."]}, "run_times": {"this_property": ["Our DFT code, r²SCAN+rVV10 single point with Bader charges (15 atoms, 4×4×4 k-mesh): 74 s on 4 vCPUs (Intel Xeon)."]}}